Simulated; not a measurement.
{"formula": "CuMgGe2O6", "space_group": "C2/c", "property": "band gap and magnetic moments under pressure", "method": {"name": "r²SCAN, from cells of slightly less and more volume with the shape and atoms relaxed, at 0 K", "program": "dft", "known_error": "In our tests of r²SCAN on nine mostly stiff crystals without moments, the gap's dE/d ln V was on average 1.0 eV from the measured one and its dE/dP 7 meV per GPa, though a soft crystal's error per GPa can be many times that, and those tests say nothing of a magnet's slopes."}, "notes": ["The remaining notes are on the crystal's structure and ground state.", "r²SCAN can choose the wrong magnetic order, or give one to a crystal that really has none."], "caution": "Some of these results are doubtful; see the notes after them.", "values": {"gap_slope_with_pressure_meV_per_GPa": -14.0, "gap_slope_with_log_volume_eV": 1.57, "least_direct_gap_slope_with_log_volume_eV": 1.57, "log_moment_slope_with_log_volume": 0.02, "hydrostatic_bulk_modulus_GPa": 113}, "structure": {"cell": {"a": 9.66, "b": 9.175, "c": 5.096, "beta": 102.84}, "sites": [["Cu", "4e", 0, 0.0958, 0.25], ["Mg", "4e", 0, 0.7315, 0.25], ["Ge", "8f", 0.2003, 0.4062, 0.3036], ["O", "8f", 0.1132, 0.096, 0.6174], ["O", "8f", 0.1193, 0.2619, 0.1216], ["O", "8f", 0.1415, 0.4314, 0.6109]], "relaxed_in": "r²SCAN", "starting_structure": "a calculated one from the Alexandria database"}, "ground_state": {"method": "r²SCAN", "program": "dft", "energy_above_hull_meV_per_atom": 52, "band_gap_eV": 0.88, "magnetic_order": "antiferromagnetic"}, "notes_on_the_results": {"notes": ["With 2% less and more volume (steps of 0.02 in ln V), and the shape and atoms relaxed, in the same magnetic order, the pressure changes by +2.43 and −2.07 GPa, which is a bulk modulus of 113 GPa. Each 1% of volume changes a by 0.38%, b by 0.47% and c by 0.24%, and the angles too.", "The r²SCAN gap changes by −33 meV when squeezed and by +30 meV when stretched, so dE/d ln V is 1.57 eV and dE/dP is −14.0 meV per GPa.", "The least direct gap changes by −32 meV when squeezed and by +30 meV when stretched, so its dE/d ln V is 1.57 eV and its dE/dP is −13.9 meV per GPa.", "The integral of the spin density's size, which is 0.10 μB per atom, changes by −0.04% when squeezed and by +0.03% when stretched, so d ln m/d ln V is 0.02.", "In this method a strain lowers the structure's energy, so it is mechanically unstable, and these results are for it with its symmetry kept.", "The remaining notes are on the crystal's structure and ground state.", "Learned potentials relaxed some other structures of this formula and put them higher, and DFT didn't calculate them, so one may still be lower.", "Without a U, the gap in r²SCAN of a compound with moments on an open d shell can be several times too narrow."]}, "run_times": {"this_property": ["r²SCAN relaxation in a fixed cell, 7 runs (40 atoms, 96 k-points, spin-polarised): from 50 s (3 steps) to 3.1 min (5 steps) on 16 vCPUs, summing to 12 min.", "r²SCAN single point with band energies, 3 runs (40 atoms, 96 k-points, bands at 57 k-points, spin-polarised): 33 to 56 s each on 16 vCPUs (AMD EPYC), summing to 2.1 min.", "Together these used 3.7 vCPU-hours."]}}